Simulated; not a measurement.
{"formula": "LaNbO4", "space_group": "C2/c", "property": "doping limits", "method": {"name": "r²SCAN supercells of the charged native defects, at one k-point, relaxed in VASP, given their energies by single points in our DFT code, corrected for their size, and set against HSE06's band edges", "program": "VASP 6.6.1 for the supercells' structures, with our DFT code for their energies, our DFT code for the band edges and the permittivity, and pydefect 0.10.1 for the correction", "known_error": "Where two crystals' limits differed by 0.75 eV or more, the one with the lower value had reached the higher measured carrier density in 26 of 26 p-type pairs, mostly against three oxides, and 36 of 47 n-type ones, and in wide gaps the limits can be too hopeful by 0.7 eV or more. Those tests had VASP's energies for the supercells, and not our DFT code's. The cells weren't relaxed again in our DFT code, which would usually change the energies only slightly."}, "notes": ["The limits are from vacancies of La, Nb and O; the vacancy of a whole NbO₄ ion; interstitial La, Nb and O; the antisites O on La, O on Nb, La on O, Nb on O, Nb on La and La on Nb. Net charges are in brackets, with any spin. With its electrons paired, each is taken at its usual charges, or, if it has none, at growing charges of both signs, up to one that is too great for it, and beyond 4 only as far as its ions' full charges lead. Unpaired electrons are tried where one of those states has a level for them. A listed state needn't be the defect's stable one anywhere in the gap, and at a high charge may include carriers that the host traps beside it. No molecular ion was calculated as an interstitial. The supercell has 60 atoms, and its images lie 10.3 Å apart. There, at one mean-value k-point, away from Γ, VASP relaxed 96 defect structures with PBEsol, and then, with r²SCAN, each defect's best at each charge that it held. A relaxation stops, often at its first step in the second functional, once it is predicted to gain under 4 meV more in the first or 8 meV in the second, and that gain is counted. One that runs out of steps may have up to 50 meV left. The size correction (after Kumagai and Oba) uses a static permittivity of 14 to 41 by axis.", "A limit is the Fermi level at which the first of these native defects costs nothing, and says nothing of whether a dopant dissolves or is shallow.", "Aligned by the mean electrostatic potential, HSE06's valence-band top lies 0.69 eV below r²SCAN's, and its conduction-band bottom 0.39 eV above r²SCAN's, whose gap is 4.29 eV with the supercell's settings. HSE06 can make a gap this wide too narrow, and both limits too hopeful. In our tests the limits were up to 0.7 eV too hopeful in main-group oxides and nitrides, and the gaps fell shortest in salts, while those of titanates and a tantalate were about right. The chemical potentials are bounded by the crystal's competing phases, calculated in our DFT code with r²SCAN at 0 K, and by O₂ at 1000 K and 1 bar, with free energies from CODATA and the NIST-JANAF tables. Any lower form of its own formula is ignored.", "The remaining notes are on the crystal's structure and ground state.", "In a wide-gap oxide of Ti, V, Nb, Ta, Mo or W, the gap in r²SCAN is typically 0 to 15% below the measured edge of absorption, by our tests."], "structure": {"cell": {"a": 7.401, "b": 11.563, "c": 5.241, "beta": 131.53}, "sites": [["La", "4e", 0, 0.1287, 0.25], ["Nb", "4e", 0, 0.6069, 0.25], ["O", "8f", 0.1497, 0.2949, 0.6602], ["O", "8f", 0.2386, 0.4665, 0.179]], "relaxed_in": "r²SCAN", "starting_structure": "a measured one from the Crystallography Open Database"}, "values": {"host_band_gap_eV": 5.37, "p_type_limit_above_valence_band_eV": 1.23, "n_type_limit_below_conduction_band_eV": null, "growth_for_these_limits": "the best for each doping"}, "ground_state": {"method": "r²SCAN", "program": "our DFT code", "energy_above_hull_meV_per_atom": 0, "magnetic_order": "none"}, "notes_on_the_results": {"notes": ["The formation energies and limits are from single points in our DFT code with r²SCAN, at the same k-point, on the structures that VASP relaxed in that functional. The elements' energies are our DFT code's too, as the chemical potentials are. The structures, the spins and the orbitals that decide which states count are VASP's. So are r²SCAN's own gap and band edges above.", "p-type limit: 1.23 eV, counted from the valence-band top into the gap. With the Fermi level there, the O vacancy (2+) and the NbO₄ vacancy (3+) cost nothing. This is in the growth that favours p-type doping most, with chemical potentials, counted from the elements at 0 K, of −8.37 eV for La, −7.78 eV for Nb and −1.10 eV for O, in equilibrium with O₂ gas at 1000 K and 1 bar.", "In that growth, with the Fermi level at the valence-band top, the formation energies, in the order in which the donors would pin it, are −2.46 eV for the O vacancy (2+), −3.69 eV for the NbO₄ vacancy (3+), −2.10 eV for Nb on La (2+), an uncertain amount for Nb on O (7+), −3.50 eV for interstitial Nb (4+, spin 1/2), an uncertain amount for Nb on O (6+, spin 1/2), an uncertain amount for Nb on O (5+), 0.15 eV for La on O (4+, spin 1/2), 0.80 eV for Nb on O (4+, spin 1/2), 3.13 eV for O on Nb (4+, spin 3/2), 3.66 eV for O on Nb (3+, spin 1), 3.74 eV for La on O (3+), 3.98 eV for Nb on O (3+), 3.21 eV for interstitial La (2+, spin 1/2), 4.42 eV for O on Nb (2+, spin 1/2), 7.41 eV for Nb on O (2+, spin 1/2), 7.81 eV for La on O (2+, spin 1/2), 6.07 eV for O on La (+, spin 1), 6.15 eV for O on Nb (+, spin 1), 11.12 eV for Nb on O (+) and 11.95 eV for La on O (+, spin 1). The energy of interstitial La (3+) isn't given, since its structure may not be the lowest. The energy of interstitial Nb (5+) isn't given, since its structure may not be the lowest. Where an amount is called uncertain, the potentials at the distant atoms, on which its correction for the supercell's size is aligned, disagree among themselves. The energy of Nb on La (+) isn't given, since its structure may not be the lowest. The energy of the O vacancy (+) isn't given, since its structure may not be the lowest. For La on O (5+) there is only a rough estimate from PBEsol, by which it would pin the Fermi level later. Around the O vacancy (2+), its nearest Nb (at first 1.85 Å away) moves about 0.5 Å outwards.", "n-type limit: not settled, since the whole cell rearranged around one form of O on Nb (7−), which might pin first. The structures that did settle put it at 0.45 eV or more, counted from the conduction-band bottom into the gap. With the Fermi level at that value, the La vacancy (3−) and La on Nb (2−) cost nothing. This is with chemical potentials, counted from the elements at 0 K, of −3.84 eV for La, −0.68 eV for Nb and −4.01 eV for O, in equilibrium with solid LaNb₃O₆ from our own calculations. The limit depends on how stable solid LaNb₃O₆ really is, for which only a predicted structure was used.", "In that growth, with the Fermi level at the conduction-band bottom, the formation energies, in the order in which the acceptors would pin it, are −1.35 eV for the La vacancy (3−), an uncertain amount for the Nb vacancy (5−), an uncertain amount for O on Nb (7−), 1.66 eV for O on La (4−, spin 1/2), an uncertain amount for O on Nb (5−), an uncertain amount for O on Nb (4−, spin 1/2), 4.77 eV for O on La (3−), 3.70 eV for the La vacancy (2−, spin 1/2), 2.38 eV for interstitial O (−, spin 1/2), 7.90 eV for La on O (3−), 8.08 eV for O on Nb (3−), 3.31 eV for La on Nb (−, spin 1/2), 7.19 eV for O on La (2−, spin 1/2), 7.39 eV for La on O (2−, spin 1/2), 10.41 eV for O on Nb (2−, spin 1/2), 5.38 eV for Nb on O (−), 7.97 eV for La on O (−, spin 1), 10.82 eV for O on La (−) and 14.16 eV for O on Nb (−, spin 1). The energy of interstitial O (2−) isn't given, since its structure may not be the lowest. Where an amount is called uncertain, the potentials at the distant atoms, on which its correction for the supercell's size is aligned, disagree among themselves. The energy of La on Nb (2−) isn't given, since its structure may not be the lowest. That state helps to set the limit, which may therefore be too hopeful. Where a defect costs more at a greater charge, by these energies it never takes that charge with the Fermi level in the gap. For O on La (5−), a lower form of O on Nb (5−) and O on Nb (6−) there is only a rough estimate from PBEsol, by which each would pin the Fermi level later. Around the La vacancy (3−), its 8 nearest O (at first 2.47 to 2.54 Å away) move about 0.15 Å outwards.", "O on La (3+) and O on La (2+) are left out, since each doesn't hold that charge here, and takes electrons from the valence band or from distant atoms. Nb on O (3−) and Nb on O (2−) are left out, since each doesn't hold that charge here, and gives electrons to the conduction band or to distant atoms. Whether a defect holds a charge was tested only in PBEsol or r²SCAN, so a state that is left out might be held with the Fermi level between r²SCAN's band edge and HSE06's. A hole or an electron in a wide orbital that is made of a band's own states is taken to move with that band's edge from r²SCAN to HSE06. The formation energies above include that change, which is 0.69 eV for the La vacancy (2−, spin 1/2) and 0.77 eV for La on O (3−)."]}, "run_times": {"this_property": ["Our DFT code, r²SCAN single point, 48 runs: from 9 s (12 atoms, 60 k-points) to 2.3 min (60 atoms, 1 k-point, spin-polarised, charged cell) on 4 vCPUs, summing to 41 min.", "Our DFT code, HSE06 single point with band energies (12 atoms, 32 k-points, bands at 6 k-points): 83 s on 16 vCPUs (AMD EPYC).", "Our DFT code, r²SCAN single point with band energies (12 atoms, 128 k-points, bands at 4 k-points): 12 s on 4 vCPUs (AMD EPYC).", "Our DFT code, r²SCAN DFPT Γ-point phonons, permittivity and Born charges with their ground state (12 atoms, 60 k-points, further k-points of its own for the field's response): 13 s on 16 vCPUs (AMD EPYC).", "Our DFT code, r²SCAN DFPT Γ-point phonons with their ground state (12 atoms, 224 k-points): 48 s on 16 vCPUs (Intel Xeon).", "pydefect, finite-size charge corrections, 151 runs: 1 to 4 s each on 4 vCPUs, summing to 5.8 min.", "Its runs, timed or not, include those on the perfect crystal, and any on an element, but not those behind its hull of competing phases."]}}